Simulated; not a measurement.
{"formula": "ScFeAl4", "space_group": "Pmma", "property": "Bader charges", "method": {"name": "r²SCAN, with Bader's analysis of the density", "program": "our DFT code", "known_error": "In our tests on over 100 crystals, our DFT code's and VASP's mean charges of an element differed by 0.01 e in the median, and by about 0.3 e at most, in perchlorates, where our DFT code's match a calculation with all the electrons."}, "notes": ["Sites are numbered by element in the order of the structure's list, and are given only where an element's atoms differ by 0.05 e or more.", "A Bader charge is not an oxidation state: in a salt it's usually smaller, and in an alloy it also counts how the atoms share the space.", "Our own script averages the atoms' charges, and gives any maximum of the density on a bond between two like atoms of a non-metal or metalloid to those atoms.", "Electrons between the atoms, as in an electride, count as an atom's unless the density has a maximum there.", "The remaining notes are on the crystal's structure and ground state.", "r²SCAN puts the magnetic metals Cr, Fe and Co too low in energy beside many of their compounds, so one that has been made can seem unstable, most of all where that element is among its competing phases.", "r²SCAN can give a metal moments that are too large, or that the real one lacks, and can choose the wrong order."], "structure": {"cell": {"a": 7.595, "b": 3.907, "c": 6.513}, "sites": [["Sc", "2e", 0.25, 0, 0.384], ["Fe", "2e", 0.25, 0, 0.7998], ["Al", "2a", 0, 0, 0], ["Al", "2f", 0.25, 0.5, 0.0481], ["Al", "4j", 0.0668, 0.5, 0.6889]], "relaxed_in": "r²SCAN", "starting_structure": "a calculated one from the Alexandria database"}, "values": {"mean_charges_e": {"Sc": 1.47, "Fe": -4.49, "Al": 0.76}, "charges_of_unlike_sites_e": {"Al1": 1.34, "Al2": 0.49, "Al3": 0.6}, "mean_basin_volumes_Å3": {"Sc": 12.4, "Fe": 31.5, "Al": 13.2}}, "ground_state": {"method": "r²SCAN", "program": "our DFT code", "energy_above_hull_meV_per_atom": 91, "magnetic_order": "antiferromagnetic"}, "run_times": {"this_property": ["Our DFT code, r²SCAN single point with Bader charges (24 atoms, 240 k-points, spin-polarised): 68 s on 16 vCPUs (AMD EPYC)."]}}